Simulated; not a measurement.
{"series": "Responses to fields and strains: Fluorite oxides with 4 Sc on cation sites and 2 anion vacancies, in a cell of 32 formula units, as a (111) film at 0% strain", "what_changes": "the host", "about": "These values are gathered from the members' own records, and the series may have further members that aren't given here. A pair of members is compared in the methods that have both. The methods disagree on it if two put it in opposite orders, each by more than any stated margin, and it's otherwise too close to tell if one is within that margin. Signs are counted likewise. A percentage is null where the mean size is within the margin. Agreement between methods doesn't show that they're right.", "quantities": [{"quantity": "the polar phase's static permittivity normal to the film", "methods_and_checks": ["DFT, for one domain at 0 K, from structures that the learned potential PET-MAD proposed. Each functional has its own relaxations. Against measurements, the static permittivity of stress-free cells in r²SCAN+rVV10 had errors of −31 to +145% (8 values) in HfO2 and its alloys and −11 to +27% (6 values) in ZrO2 and its alloys."], "members": [{"member": "Hf0.5Zr0.5O2", "note": "In LDA the polar cell lies 30% of the way from the pure phase to the tetragonal phase, so its piezoelectric constants can be far from an undistorted one's.", "r²SCAN+rVV10": 27.7, "r²SCAN": 26.4, "PBEsol": 28.2, "LDA": 26.8}, {"member": "HfO2", "r²SCAN+rVV10": 21.0, "r²SCAN": 21.6, "PBEsol": 22.4, "LDA": 21.2}, {"member": "ZrO2", "note": "In r²SCAN+rVV10, r²SCAN and LDA the polar cell lies 25 to 37% of the way from the pure phase to the tetragonal phase, so its piezoelectric constants can be far from an undistorted one's.", "r²SCAN+rVV10": 30.9, "r²SCAN": 29.2, "PBEsol": 31.8, "LDA": 34.9}], "agreement": {"margin": 0.3, "all methods": {"on_each_member's_sign": {"agree": 3, "disagree": 0}, "on_each_pair's_order": {"agree": 3, "disagree": 0}}, "r²SCAN against r²SCAN+rVV10": {"on_each_member's_sign": {"agree": 3, "disagree": 0}, "on_each_pair's_order": {"agree": 3, "disagree": 0}, "mean_difference": -0.8, "mean_absolute_difference_as_percent_of_the_mean_size": 4.5, "mean_absolute_difference_in_changes_between_members_as_percent_of_their_mean_size": 23.2}, "PBEsol against r²SCAN+rVV10": {"on_each_member's_sign": {"agree": 3, "disagree": 0}, "on_each_pair's_order": {"agree": 3, "disagree": 0}, "mean_difference": 0.933, "mean_absolute_difference_as_percent_of_the_mean_size": 3.5, "mean_absolute_difference_in_changes_between_members_as_percent_of_their_mean_size": 9.1}, "LDA against r²SCAN+rVV10": {"on_each_member's_sign": {"agree": 3, "disagree": 0}, "on_each_pair's_order": {"agree": 3, "disagree": 0}, "mean_difference": 1.1, "mean_absolute_difference_as_percent_of_the_mean_size": 6.4, "mean_absolute_difference_in_changes_between_members_as_percent_of_their_mean_size": 49.5}}}, {"quantity": "the polar phase's e33, in C/m²", "methods_and_checks": ["DFT, for one domain at 0 K, from structures that the learned potential PET-MAD proposed. Each functional has its own relaxations. Signs are for an axis along the polarisation, as counted from the fluorite structure. This quantity wasn't checked against measurements in HfO2 or ZrO2."], "members": [{"member": "Hf0.5Zr0.5O2", "note": "In LDA the polar cell lies 30% of the way from the pure phase to the tetragonal phase, so its piezoelectric constants can be far from an undistorted one's.", "r²SCAN+rVV10": -0.08, "r²SCAN": -0.37, "PBEsol": -0.31, "LDA": -0.04}, {"member": "HfO2", "r²SCAN+rVV10": -0.87, "r²SCAN": -0.78, "PBEsol": -0.8, "LDA": -0.89}, {"member": "ZrO2", "note": "In r²SCAN+rVV10, r²SCAN and LDA the polar cell lies 25 to 37% of the way from the pure phase to the tetragonal phase, so its piezoelectric constants can be far from an undistorted one's.", "r²SCAN+rVV10": -0.13, "r²SCAN": -0.38, "PBEsol": -0.24, "LDA": 0.48}], "agreement": {"margin": 0.015, "all methods": {"on_each_member's_sign": {"agree": 2, "disagree": 1}, "on_each_pair's_order": {"agree": 2, "disagree": 1}}, "r²SCAN against r²SCAN+rVV10": {"on_each_member's_sign": {"agree": 3, "disagree": 0}, "on_each_pair's_order": {"agree": 2, "disagree": 0, "too_close_to_tell": 1}, "mean_difference": -0.15, "mean_absolute_difference_as_percent_of_the_mean_size": 58.3, "mean_absolute_difference_in_changes_between_members_as_percent_of_their_mean_size": 48.1}, "PBEsol against r²SCAN+rVV10": {"on_each_member's_sign": {"agree": 3, "disagree": 0}, "on_each_pair's_order": {"agree": 2, "disagree": 1}, "mean_difference": -0.09, "mean_absolute_difference_as_percent_of_the_mean_size": 38.0, "mean_absolute_difference_in_changes_between_members_as_percent_of_their_mean_size": 38.0}, "LDA against r²SCAN+rVV10": {"on_each_member's_sign": {"agree": 2, "disagree": 1}, "on_each_pair's_order": {"agree": 2, "disagree": 1}, "mean_difference": 0.21, "mean_absolute_difference_as_percent_of_the_mean_size": 62.0, "mean_absolute_difference_in_changes_between_members_as_percent_of_their_mean_size": 79.7}}}, {"quantity": "the polar phase's d33 with its plane clamped, in pm/V", "methods_and_checks": ["DFT, for one domain at 0 K, from structures that the learned potential PET-MAD proposed. Each functional has its own relaxations. Signs are for an axis along the polarisation, as counted from the fluorite structure. This quantity wasn't checked against measurements in HfO2 or ZrO2."], "members": [{"member": "Hf0.5Zr0.5O2", "note": "In LDA the polar cell lies 30% of the way from the pure phase to the tetragonal phase, so its piezoelectric constants can be far from an undistorted one's.", "r²SCAN+rVV10": 1.74, "r²SCAN": 0.76, "PBEsol": 1.37, "LDA": 1.85}, {"member": "HfO2", "r²SCAN+rVV10": -1.83, "r²SCAN": -1.96, "PBEsol": -1.75, "LDA": -1.51}, {"member": "ZrO2", "note": "In r²SCAN+rVV10, r²SCAN and LDA the polar cell lies 25 to 37% of the way from the pure phase to the tetragonal phase, so its piezoelectric constants can be far from an undistorted one's.", "r²SCAN+rVV10": 2.07, "r²SCAN": 0.95, "PBEsol": 1.86, "LDA": 5.03}], "agreement": {"margin": 0.05, "all methods": {"on_each_member's_sign": {"agree": 3, "disagree": 0}, "on_each_pair's_order": {"agree": 3, "disagree": 0}}, "r²SCAN against r²SCAN+rVV10": {"on_each_member's_sign": {"agree": 3, "disagree": 0}, "on_each_pair's_order": {"agree": 3, "disagree": 0}, "mean_difference": -0.743, "mean_absolute_difference_as_percent_of_the_mean_size": 39.5, "mean_absolute_difference_in_changes_between_members_as_percent_of_their_mean_size": 25.4}, "PBEsol against r²SCAN+rVV10": {"on_each_member's_sign": {"agree": 3, "disagree": 0}, "on_each_pair's_order": {"agree": 3, "disagree": 0}, "mean_difference": -0.167, "mean_absolute_difference_as_percent_of_the_mean_size": 11.7, "mean_absolute_difference_in_changes_between_members_as_percent_of_their_mean_size": 11.5}, "LDA against r²SCAN+rVV10": {"on_each_member's_sign": {"agree": 3, "disagree": 0}, "on_each_pair's_order": {"agree": 3, "disagree": 0}, "mean_difference": 1.13, "mean_absolute_difference_as_percent_of_the_mean_size": 60.1, "mean_absolute_difference_in_changes_between_members_as_percent_of_their_mean_size": 73.1}}}, {"quantity": "the tetragonal phase's static permittivity normal to the film, with its fourfold axis at about 55° to the film's normal", "methods_and_checks": ["DFT, for one domain at 0 K, from structures that the learned potential PET-MAD proposed. Each functional has its own relaxations. Against measurements, the static permittivity of stress-free cells in r²SCAN+rVV10 had errors of −31 to +145% (8 values) in HfO2 and its alloys and −11 to +27% (6 values) in ZrO2 and its alloys."], "members": [{"member": "Hf0.5Zr0.5O2", "r²SCAN+rVV10": 38.0, "r²SCAN": 46.2, "PBEsol": 38.8, "LDA": 36.6}, {"member": "HfO2", "note": "In every method the tetragonal cell has distorted with the cell's own period, and only 57 to 67% of the Hf and Zr that could have eight bonds keep them. That can halve its permittivity.", "r²SCAN+rVV10": 27.6, "r²SCAN": 28.5, "PBEsol": 28.0, "LDA": 27.1}, {"member": "ZrO2", "r²SCAN+rVV10": 37.6, "r²SCAN": 40.3, "PBEsol": 39.2, "LDA": 33.9}], "agreement": {"margin": 0.4, "all methods": {"on_each_member's_sign": {"agree": 3, "disagree": 0}, "on_each_pair's_order": {"agree": 2, "disagree": 0, "too_close_to_tell": 1}}, "r²SCAN against r²SCAN+rVV10": {"on_each_member's_sign": {"agree": 3, "disagree": 0}, "on_each_pair's_order": {"agree": 2, "disagree": 0, "too_close_to_tell": 1}, "mean_difference": 3.93, "mean_absolute_difference_as_percent_of_the_mean_size": 11.4, "mean_absolute_difference_in_changes_between_members_as_percent_of_their_mean_size": 70.2}, "PBEsol against r²SCAN+rVV10": {"on_each_member's_sign": {"agree": 3, "disagree": 0}, "on_each_pair's_order": {"agree": 2, "disagree": 0, "too_close_to_tell": 1}, "mean_difference": 0.933, "mean_absolute_difference_as_percent_of_the_mean_size": 2.7, "mean_absolute_difference_in_changes_between_members_as_percent_of_their_mean_size": 11.5}, "LDA against r²SCAN+rVV10": {"on_each_member's_sign": {"agree": 3, "disagree": 0}, "on_each_pair's_order": {"agree": 2, "disagree": 0, "too_close_to_tell": 1}, "mean_difference": -1.87, "mean_absolute_difference_as_percent_of_the_mean_size": 5.4, "mean_absolute_difference_in_changes_between_members_as_percent_of_their_mean_size": 30.8}}}]}